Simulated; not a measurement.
{"formula": "TiSn2O4", "space_group": "P4_2/mbc", "property": "Seebeck coefficient against doping and temperature", "of": {"carriers": "electrons"}, "method": {"name": "Boltzmann equation at a constant relaxation time, on HSE06's bands with spin–orbit coupling, as our own script fitted them to its levels and r²SCAN's", "program": "The DFT code and BoltzTraP2 26.3.1"}, "notes": ["BoltzTraP2 interpolated the bands from 96 k-points that symmetry leaves distinct, and misses further points near the edges by about 1 meV.", "Each mass is that of one parabolic band with as many electrons and the same conductivity or Seebeck coefficient.", "The values without an axis are for grains of all orientations side by side.", "While one sign of carrier conducts, the coefficient depends on how the relaxation time changes with energy, and not on its length. The second set of values has scattering in proportion to the density of states, which in doped crystals missed measurements by more, nearly always falling short, and sometimes had the wrong sign.", "Doping only moves the Fermi level in the static crystal's bands, which is crude at 10²¹ per cm³. Phonon drag and polarons are left out, and whether the crystal can be so doped or so heated isn't calculated.", "The remaining notes are on the crystal's structure and ground state.", "The gap in r²SCAN is typically 20 to 30% too narrow, by our tests."], "caution": "Some of these results are doubtful; see the notes after them.", "values": {"seebeck_coefficient_microvolt_per_K": null}, "structure": {"cell": {"a": 8.535, "c": 5.922}, "sites": [["Ti", "4d", 0, 0.5, 0.25], ["Sn", "8h", 0.148, 0.1633, 0], ["O", "8g", 0.3366, 0.8366, 0.25], ["O", "8h", 0.0979, 0.6191, 0]], "relaxed_in": "r²SCAN", "starting_structure": "a calculated one from the Materials Project"}, "ground_state": {"method": "r²SCAN", "program": "dft", "energy_above_hull_meV_per_atom": 23, "magnetic_order": "none"}, "notes_on_the_results": {"notes": ["The fit to HSE06's levels misses by more than our check allows. So the figures are only a guide, and aren't counted as this crystal's values.", "The bands are r²SCAN's, corrected by a fit to HSE06's own levels at 59 k-points. Near the edges the fit misses a point that is left out of it by about 30 meV, on average.", "The bands have a gap of 1.95 eV, against a gap of 1.22 eV in r²SCAN with spin–orbit coupling.", "Within 0.3 eV of their bottom, the conduction bands have minima at Γ (one valley), at Γ (one valley, 0.12 eV higher), at M (one valley, 0.14 eV higher) and at Γ (one valley, 0.20 eV higher). Near the conduction band's bottom the fit misses one of HSE06's own levels by 131 meV, so a valley there may be only the fit's, and the electrons' masses and coefficients may be well off. Valleys with a barrier of under 15 meV between them count as one.", "The undoped values hang on the gap, and the coefficient above all on the assumption that electrons and holes have the same relaxation time. At 900 K they hold only for a perfect crystal, since a real one's defects can outnumber so few carriers. At 900 K the coefficient can be tens of μV/K off, since the sums count no state over 18 kT from the Fermi level. At 300 and 600 K the gap is too wide for the sums to give them.", "The highest power factor is sought among the dopings of 10¹⁷ to 10²¹ per cm³ that give the coefficient the carriers' own sign, and leave the Fermi level within 0.5 eV of the gap. At 900 K it is still rising at one of those limits."], "on_the_method": {"known_error": "In our only tests with gaps over 1 eV in r²SCAN, on three oxides and TiCoSb, whose gaps reach 2.2 eV, it fell short of all 14 measured coefficients, typically by a third."}}, "run_times": {"this_property": ["r²SCAN+SOC single point with band energies, 5 runs (28 atoms, 24 k-points): from 18 s (bands at 5 k-points) to 68 s (bands at 48 k-points) on 16 vCPUs (AMD EPYC), summing to 3.5 min.", "Gaussian-process model of a hybrid's correction to the bands, 5 runs: 1 to 3 s each on 4 vCPUs (AMD EPYC), summing to 11 s.", "HSE06+SOC single point with band energies, 9 runs (28 atoms, 8 k-points, bands at 6 k-points, light settings): 1.9 to 3.7 min each on 32 vCPUs (AMD EPYC), summing to 21 min.", "BoltzTraP2, band interpolation and Boltzmann transport (28 atoms, 18 bands, 96 irreducible k-points): 4 s on 4 vCPUs (AMD EPYC).", "BoltzTraP2, band interpolation and search for valleys (28 atoms, 18 bands, 96 irreducible k-points): 3 s on 4 vCPUs (AMD EPYC).", "Together these used 12 vCPU-hours."]}}